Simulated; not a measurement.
{"step": "H2* → 2 H*", "covered_by": "PhMe*, 3 in the cell, or 1.7 a nm²", "abbreviations": {"PhMe": "toluene, C7H8"}, "face": "Mo(110)", "about": "Part of a network of reactions for the thermal atomic layer deposition of Mo on itself. The slab was cut from the crystal at rev-vdW-DF2's lattice (a = 3.149 Å), and is 6.7 Å thick, with its lowest 50% of atoms held. In rev-vdW-DF2's tests of this slab with Cl, CO and an adatom, a finer k-mesh than the energies' moved an energy of adsorption by up to 0.03 eV (1.5%), a wider cell (where the site was the same) by 0.02 eV (0.8%), and more held layers by 0.02 eV (0.9%), where the percentages are of those energies' mean size. ", "method": "Plane-wave PAW DFT in our DFT code. rev-vdW-DF2 made the structures and vibrations, from starts that learned potentials proposed, and r²SCAN+rVV10, optB88-vdW and RPBE are single points on those structures. optB88-vdW is close kin to rev-vdW-DF2, so their agreement shows little. RPBE has no dispersion, so it binds large fragments too weakly, to the slab and to each other. A star marks what is adsorbed. Energies are electronic, with no zero-point energy unless they say so. PET-MAD ran with D3 dispersion. The slab is Mo100, with its lowest 50 atoms held, in a cell of 1.75 nm² by 25 Å, with a dipole correction. Its k-mesh is 2×2 shifted for structures and 3×3 for energies, which are extrapolated from a Gaussian smearing of 0.2 eV. Each energy had a search for lower electronic states. rev-vdW-DF2's also tested for a magnet, and the other methods have spin only where it found one. In a bond or a structure the slab's atoms are marked (s) and the layer's (l), and z is from the slab's highest atom under the layer alone. Atoms count as bonded within 1.22 times the sum of their covalent radii plus 0.1 Å, and hollows of different stacking aren't told apart. Wavenumbers are with the slab held still, so by the reduced mass the stretch of a bond to one of its atoms is too low, by up to about half where that atom is much the lighter. The layer is held still too, so the stretch of a heavy atom's bond to one of its light atoms can be several times too low. The layer's copies are spectators, and whatever the equation names is added to them. Every structure has that same count, which stay whole on the slab but are arranged anew, and its energy is taken against the layer alone, as its own search arranged it, which needn't be the lowest way. What is added can squeeze the spectators into the rest of a small cell, which can cost more than on a wide face at this coverage. Only a metal atom that is added, bare or in a complex, may bond to spectators, and not if one of its ligands is their like. Any other bond to one counts as another species, and so as another step. Whether such a layer would form, or last at a process's temperature, isn't tested here. Each reactant and product is at its lowest found, in a cell of its own with the whole layer. But H2* was sought by landing the free molecule, so a lower form may lie behind a barrier. A path may pass through such a form, and the values still count from the given one.", "the_layer_alone_in_rev-vdW-DF2": {"copies_by_their_bonds": {"C to 1 Mo (×3); C to 2 Mo (×2); C to 3 Mo": 2, "C to 1 Mo (×3); C to 2 Mo (×3)": 1}}, "search": "The learned potential PET-MAD began 18 scans and 40 guesses with the bonds half made, tried tops in 64 further arrangements of the spectators, and refined the lowest. DFT tried 3 of its lowest paths, and a lower one may exist. Moves between sites, of the spectators too, are taken to be faster than the step.", "known_errors": ["Against 15 barriers of small molecules on Ru, Rh, Ir and NiAl, derived from measurements (three are those of functionals that match molecular beams, one of them RPBE), the mean absolute error was 0.41 eV (46% of the mean size) in rev-vdW-DF2, 0.50 (55%) in r²SCAN+rVV10, 0.35 (39%) in optB88-vdW and 0.16 (18%) in RPBE. On average rev-vdW-DF2 put the 7 from the gas 0.56 eV (77%) too low, the 5 splittings on the surface 0.29 eV (31%) too low and the 3 recombinations 0.28 eV (22%) too high. In rev-vdW-DF2, 29 differences between them of over 0.2 eV (0.87 on average) were 58% off, and 86% had the right sign. So rev-vdW-DF2 missed our pass mark (0.2 eV and 25%, with differences under 50% off and 85% right in sign). RPBE met it. Trends between faces are barely tested. No measured case had a halogen, a precursor or a large ligand, or was on Mo or a silicide.", "That check is of clean faces. Among spectators only two values were checked, water's binding among O on Ru and CO's barrier to burning among O on Rh (with 0.44 of a layer, against the measured 0.5), and the mean absolute error was 0.18 eV (20% of the mean size) in rev-vdW-DF2, 0.33 (37%) in r²SCAN+rVV10, 0.18 (21%) in optB88-vdW and 0.27 (30%) in RPBE. These are too few for a pass.", "A lower arrangement may exist. A fragment that is no step's reactant has seldom had such a start.", "Of 161 random states and tops on covered faces, a search twice as long from another seed found one lower by over 0.1 eV for 29 (18%), by 1.12 eV at most, and only a higher one for 25. It found one for 1 of the 2 that had none.", "In 14 random cases with no spin in the narrower cells, VASP's r²SCAN+rVV10 gave the saddles' heights over their two ends within 0.008 eV of this program's on average (1.0% of their mean size), and 0.04 eV at worst."], "outcome": "The top is a saddle that was converged on DFT's forces, with a negative curvature along its mode. DFT relaxations from its two sides gave the structures before and after it. Those could stop at 0.05 eV/Å, so either may be a shelf and no true minimum.", "top_above_the_reactants_eV": {"covered": {"rev-vdW-DF2": 0.03, "r²SCAN+rVV10": 0.0, "optB88-vdW": 0.04, "RPBE": 0.05, "range": "0.05 eV, of values near zero (0.04 eV without RPBE)"}, "clean": {"rev-vdW-DF2": 0.07, "r²SCAN+rVV10": 0.05, "optB88-vdW": 0.09, "RPBE": 0.07}}, "top_above_the_free_molecule_eV": {"covered": {"rev-vdW-DF2": -0.32, "r²SCAN+rVV10": -0.43, "optB88-vdW": -0.26, "RPBE": -0.08, "range": "0.35 eV, 128% of their mean size (0.17 eV without RPBE)", "signs": "agree"}, "clean": {"rev-vdW-DF2": -0.33, "r²SCAN+rVV10": -0.45, "optB88-vdW": -0.27, "RPBE": -0.14}}, "top_above_the_products_eV": {"covered": {"rev-vdW-DF2": 1.13, "r²SCAN+rVV10": 1.2, "optB88-vdW": 1.11, "RPBE": 1.22, "range": "0.11 eV, 9% of their mean size (0.09 eV without RPBE)"}, "clean": {"rev-vdW-DF2": 1.08, "r²SCAN+rVV10": 1.18, "optB88-vdW": 1.08, "RPBE": 1.02}}, "reaction_energy_eV": {"covered": {"rev-vdW-DF2": -1.11, "r²SCAN+rVV10": -1.2, "optB88-vdW": -1.06, "RPBE": -1.18, "range": "0.14 eV, 12% of their mean size (0.14 eV without RPBE)", "signs": "agree"}, "clean": {"rev-vdW-DF2": -1.01, "r²SCAN+rVV10": -1.13, "optB88-vdW": -0.99, "RPBE": -0.95}}, "rise_of_the_top_from_the_clean_face_eV": {"rev-vdW-DF2": 0.02, "r²SCAN+rVV10": 0.02, "optB88-vdW": 0.01, "RPBE": 0.05, "range": "0.04 eV, of values near zero (0.01 eV without RPBE)", "signs": "too near zero to tell"}, "entrance": {"about": "A rough estimate of what it costs to get through the layer. PET-MAD pressed the molecule through the layer onto the slab and lifted it off in several ways, and DFT relaxed only the highest point of the lowest one or two, with the height of its centre held and springs that keep its bonds from stretching far, which can raise it. A point whose layer then moved by over 0.8 Å is passed over, so the easiest way in may be lower. It lay 5.2 Å from the slab. That is no saddle, it includes any rearranging of the layer, and the factor has no entropy.", "above_the_free_molecule_eV": {"r²SCAN+rVV10": 0.43, "optB88-vdW": 0.33, "RPBE": 0.31, "signs": "agree"}, "°C": [200, 300, 400], "log10_Boltzmann_factor": {"rev-vdW-DF2": [-3.7, -3.0, -2.6], "r²SCAN+rVV10": [-4.6, -3.8, -3.2], "optB88-vdW": [-3.5, -2.9, -2.4], "RPBE": [-3.3, -2.8, -2.3], "range": [1.3, 1.0, 0.9], "range_without_RPBE": [1.1, 0.9, 0.8]}}, "rates": {"about": "By transition-state theory, at kT/h over the highest in free energy of the top and the two sides, with no tunnelling, diffusion or count of equivalent paths. Where two fragments meet, a constant is per site, and is to be multiplied by both coverages. The adsorbate's atoms vibrate harmonically on a rigid slab, with imaginary modes and those under 50 cm⁻¹ raised to that, which understates the entropy of what is loosely bound. They leave out the layer's own vibrations and the entropy of its arrangements.", "°C": [200, 300, 400], "forward": {"rev-vdW-DF2_zero_point_change_to_the_top_eV": -0.07, "rev-vdW-DF2_prefactor_over_the_top_at_300_°C_per_s": "5.8e+12", "log10_rate_constant_per_s": {"rev-vdW-DF2": [13.0, 13.1, 13.1], "r²SCAN+rVV10": [13.0, 13.1, 13.1], "optB88-vdW": [13.0, 13.0, 13.0], "RPBE": [13.0, 13.0, 13.0], "range": [0.0, 0.1, 0.1], "range_without_RPBE": [0.0, 0.1, 0.1]}}, "backward": {"rev-vdW-DF2_zero_point_change_to_the_top_eV": -0.06, "rev-vdW-DF2_prefactor_over_the_top_at_300_°C_per_s": "3.4e+13", "log10_rate_constant_per_s": {"rev-vdW-DF2": [1.8, 4.0, 5.6], "r²SCAN+rVV10": [0.8, 3.2, 4.9], "optB88-vdW": [2.2, 4.3, 5.8], "RPBE": [1.0, 3.3, 4.9], "range": [1.4, 1.1, 0.9], "range_without_RPBE": [1.4, 1.1, 0.9]}}, "from_the_gas": {"about": "Of an ideal gas that is trapped at every collision, and then either leaves or takes this step, on 15 sites a nm². It assumes a free way to where the path begins, which may be a ready hole in the layer, so the real chance may be orders of magnitude lower, as by the entrance's factor.", "collisions_per_site_and_s_at_10_Pa": [57000.0, 52000.0, 48000.0], "log10_chance_per_collision_if_the_way_in_is_free": {"rev-vdW-DF2": [0.0, 0.0, 0.0], "r²SCAN+rVV10": [0.0, 0.0, 0.0], "optB88-vdW": [0.0, 0.0, -0.1], "RPBE": [-0.5, -0.6, -0.6], "range": [0.5, 0.6, 0.6], "range_without_RPBE": [0.0, 0.0, 0.1]}}}, "in_rev-vdW-DF2": {"apart": {"H2*": "H to 1 Mo (×2)", "H*": "H to 3 Mo"}, "along_the_path": {"before": {"eV_against_the_top_on_the_structures_mesh": -0.03, "parting_H1–H2_Å": 0.88, "bonded": "H to 1 Mo (×2)"}, "top": {"eV_against_the_top_on_the_structures_mesh": 0.0, "parting_H1–H2_Å": 1.05, "bonded": "H to 1 Mo (×2)"}, "after": {"eV_against_the_top_on_the_structures_mesh": -1.08, "parting_H1–H2_Å": 3.12, "bonded": "H to 3 Mo (×2)"}}, "at_the_top": {"bonds_to_the_slab_Å": {"H1–Mo(s)": [1.81], "H2–Mo(s)": [1.82]}, "bader_charge_e": -0.35, "bader_charges_e": {"H1": -0.18, "H2": -0.17}, "work_function_eV": {"the_layer_alone": 3.63, "with_it": 3.62}, "wavenumbers_cm-1": "747i 237 333 436 1601 1685", "to_the_nearest_spectators_Å": ["H2–H(l) 2.38", "H2–H(l) 3.55", "H1–H(l) 3.71"], "structure_Å": "H1 0.00 0.00 1.72; H2 -0.97 0.36 1.49; Mo(s) -0.05 0.21 -0.08; H(l) -2.11 -1.46 2.53; H(l) -0.77 3.78 2.39; H(l) 3.57 0.74 2.39"}}, "notes": ["Some of the clean face's values are from a cell of another width."], "doubts": ["Some of these results are doubtful; see the notes after them."], "notes_on_the_results": {"doubts": ["On PET-MAD 17 of 40 starts of H2* on the clean face broke up, so it may split as it lands. Its state is only the lowest that stayed whole."]}, "run_times": ["a search for a fragment's layers with the learned potential PET-MAD (175 atoms): 1,630 s on 16 vCPUs (AMD EPYC).", "anneals by molecular dynamics, and relaxations with a learned potential, and not DFT (145 atoms): 98 s on one shared H100.", "relaxations with a learned potential, and not DFT (145 atoms): 2 s on one shared H100.", "rev-vdW-DF2 relaxation of a slab in our DFT code, 5 runs (145 atoms): 261 to 479 s each on 16 vCPUs (AMD EPYC, Intel Xeon).", "rev-vdW-DF2 single point on a slab in our DFT code, with a search for lower electronic states, 3 runs (145 to 147 atoms): 84 to 978 s each on 16 vCPUs (AMD EPYC, Intel Xeon).", "a search for a fragment's poses with the learned potential PET-MAD (102 atoms): 205 s on 16 vCPUs (AMD EPYC).", "a search for a step's saddles with the learned potential PET-MAD, 2 runs (102 to 147 atoms): 354 to 2,202 s each on 16 vCPUs (AMD EPYC, Intel Xeon).", "a search for a fragment's poses among spectators with the learned potential PET-MAD (147 atoms): 643 s on 16 vCPUs (AMD EPYC).", "rev-vdW-DF2 search for a saddle and its ends in our DFT code, with the learned potential PET-MAD choosing the steps (147 atoms): 3,659 s on 16 vCPUs (Intel Xeon).", "r²SCAN+rVV10 single point on a slab in our DFT code, with a search for lower electronic states, 2 runs (145 to 147 atoms): 483 to 756 s each on 16 vCPUs (AMD EPYC, Intel Xeon).", "optB88-vdW single point on a slab in our DFT code, with a search for lower electronic states, 2 runs (145 to 147 atoms): 169 to 385 s each on 16 vCPUs (AMD EPYC, Intel Xeon).", "RPBE single point on a slab in our DFT code, with a search for lower electronic states, 2 runs (145 to 147 atoms): 113 to 123 s each on 16 vCPUs (AMD EPYC, Intel Xeon).", "rev-vdW-DF2 force constants of an adsorbate by finite differences in our DFT code (147 atoms): 1,409 s on 16 vCPUs (Intel Xeon)."]}